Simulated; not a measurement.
{"formula": "Ce7Ni3", "space_group": "P6_3mc", "property": "relaxed structure and ground state", "method": {"name": "PBEsol", "program": "dft", "in_general": "The crystal is relaxed with density functional theory in a plane-wave PAW code, using PBEsol, a GGA functional, with spin. DFT starts from a learned potential's guess (PET-MAD or PET-OMat) where that lies near the starting structure, and from the starting structure too where the guess goes far. A few collinear magnetic orders are tried wherever a moment survives, and the relaxation keeps the starting symmetry unless such an order lowers it. All this is at 0 K, for perfectly ordered crystals, without zero-point energy, spin–orbit coupling, a Hubbard U or long-range dispersion forces."}, "notes": ["Ce's 4f electrons are in the valence. Functionals often place such levels poorly, and we haven't tested PBEsol on them."], "values": {"volume_Å3_per_atom": 21.93, "density_g_per_cm3": 8.76, "formation_energy_eV_per_atom": -0.11, "band_gap_eV": 0.0, "magnetic_order": "none"}, "structure": {"cell": {"a": 9.294, "c": 5.862}, "sites": [["Ce", "2b", "1/3", "2/3", 0], ["Ce", "6c", 0.1307, 0.8693, 0.1803], ["Ce", "6c", 0.4589, 0.5411, 0.4437], ["Ni", "6c", 0.1867, 0.8133, 0.7198]], "relaxed_in": "PBEsol", "starting_structure": "a measured one from the Crystallography Open Database", "before_relaxation": {"space_group": "P6_3mc", "cell": {"a": 9.92, "c": 6.33}, "sites": [["Ce", "2b", "1/3", "2/3", 0], ["Ce", "6c", 0.125, 0.875, 0.2112], ["Ce", "6c", 0.4609, 0.5391, 0.5123], ["Ni", "6c", 0.1882, 0.8118, 0.7608]]}}, "measured": ["Measured at an unlisted temperature: a = 9.920 Å and c = 6.330 Å (Roof et al., Acta Crystallographica 14, 1084, 1961; COD 2310310). The relaxed volume is 18.7% smaller. In the measured cell, the relaxed fractional coordinates put every atom within 0.27 Å of its measured place."], "notes_on_the_results": {"notes": ["Relaxed Ce₇Ni₃: space group P6_3mc, 20 atoms in the primitive cell, 21.93 Å³ per atom, 8.76 g/cm³", "Neighbours: Ce1 has 3 Ni at 2.88 Å and 9 Ce (3 at 3.29, 3 at 3.36 and 3 at 3.43 Å). Ce2 has 4 Ni (2 at 2.68, 1 at 2.85 and 1 at 3.29 Å) and 11 Ce at 3.24 to 3.64 Å. Ce3 has 4 Ni (2 at 2.74 and 2 at 3.25 Å, the nearest two 97° apart) and 10 Ce at 3.22 to 3.58 Å. Ni has 9 Ce (6 at 2.68 to 2.88 and 3 at 3.25 to 3.29 Å).", "DFT ends in this structure both from the starting structure and from a learned potential's guess.", "Formation energy: −0.110 eV per atom, from fcc Ce (space group Fm-3m) and ferromagnetic fcc Ni (space group Fm-3m).", "Magnetism: no moments. No lower state came from starting with parallel or opposed spins.", "Band gap (PBEsol): none, so it is a metal. The density of states at the Fermi level, averaged over about 0.1 eV, is 2.52 per eV per atom."]}, "run_times": {"this_calculation": ["PBEsol single point, 10 runs (20 atoms): from 28 s (96 k-points, light settings) to 8.4 min (96 k-points, spin-polarised, light settings) on 4 vCPUs, summing to 53 min.", "PBEsol single point, 3 runs (20 atoms, 96 k-points, spin-polarised, light settings): 5.1 to 7.5 min each on 16 vCPUs (AMD EPYC), summing to 19 min.", "PBEsol relaxation, 3 runs (20 atoms): from 3.5 min (112 k-points, 9 steps) to 7.6 min (45 k-points, spin-polarised, 7 steps) on 16 vCPUs, summing to 16 min.", "PBEsol relaxation (20 atoms, 45 k-points, 2 steps): 47 s on 4 vCPUs (AMD EPYC).", "PBEsol single point with band energies (20 atoms, 175 k-points, bands at 72 k-points): 80 s on 16 vCPUs (AMD EPYC).", "Together these used 13 vCPU-hours."]}}